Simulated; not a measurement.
{"formula": "InAlS2", "space_group": "C2/m", "property": "band gap under pressure", "method": {"name": "r²SCAN+rVV10, from cells of slightly less and more volume with the shape and atoms relaxed, at 0 K", "program": "dft", "known_error": "In our tests of r²SCAN on nine mostly stiff crystals without moments, the gap's dE/d ln V was on average 1.0 eV from the measured one and its dE/dP 7 meV per GPa, though a soft crystal's error per GPa can be many times that."}, "caution": "The crystal's structure or ground state is in some doubt; see the notes after the results.", "structure": {"cell": {"a": 6.123, "b": 12.305, "c": 5.89, "beta": 119.08}, "sites": [["In", "4g", 0, 0.1948, 0], ["Al", "4i", 0.4801, 0, 0.736], ["S", "4h", 0, 0.3599, 0.5], ["S", "4i", 0.1812, 0, 0.8548]], "relaxed_in": "r²SCAN+rVV10", "starting_structure": "a calculated one from the Alexandria database"}, "values": {"gap_slope_with_pressure_meV_per_GPa": -225, "gap_slope_with_log_volume_eV": 4.66, "least_direct_gap_slope_with_log_volume_eV": 5.93, "hydrostatic_bulk_modulus_GPa": 20.7}, "ground_state": {"method": "r²SCAN+rVV10", "program": "dft", "energy_above_hull_meV_per_atom": 78, "band_gap_eV": 0.76, "magnetic_order": "none"}, "notes_on_the_results": {"notes": ["With 2% less and more volume (steps of 0.02 in ln V), and the shape and atoms relaxed, the pressure changes by +0.45 and −0.38 GPa, which is a bulk modulus of 20.7 GPa. Each 1% of volume changes a by 0.24%, b by 0.59% and c by 0.06%, and the angles too.", "The r²SCAN+rVV10 gap changes by −90 meV when squeezed and by +97 meV when stretched, so dE/d ln V is 4.66 eV and dE/dP is −224.8 meV per GPa.", "The least direct gap changes by −116 meV when squeezed and by +121 meV when stretched, so its dE/d ln V is 5.93 eV and its dE/dP is −285.7 meV per GPa.", "The remaining notes are on the crystal's structure and ground state.", "The crystal's relaxation began in space group P-1 with 8 atoms in the primitive cell, and ended within 0.03 Å of the higher symmetry of space group C2/m.", "The crystal lies 78 meV per atom above another structure of this formula, one from OQMD in space group I4/mcm.", "At its size, the gap in r²SCAN+rVV10 is typically 20 to 40% too narrow, by our tests, and can be under half the real one."]}, "run_times": {"this_property": ["r²SCAN+rVV10 relaxation in a fixed cell, 11 runs (8 atoms, 216 k-points): from 10 s (1 step) to 25 s (6 steps) on 16 vCPUs (AMD EPYC), summing to 3.2 min.", "r²SCAN+rVV10 single point with band energies, 3 runs (8 atoms, 150 k-points): from 4 s to 7 s (both of those: bands at 108 k-points) on 16 vCPUs (AMD EPYC), summing to 15 s.", "Together these used 55 vCPU-minutes."]}}